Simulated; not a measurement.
{"formula": "NbS2", "space_group": "R-3m", "property": "optical response and colour of a metal", "method": {"name": "r²SCAN+rVV10", "program": "dft", "known_error": "In our tests on 21 metals, its reflectance near 633 nm missed the measured one by 4 percentage points in the median, but by 19 to 28 in copper, TiN and AuAl₂, and in an earlier test by 38 in VN."}, "notes": ["The spectrum is that of independent particles, without local fields or spin–orbit coupling. The free electrons' damping isn't calculated, but taken as 0.1 eV. The transitions between bands are smeared by 0.1 eV, and their lifetimes, which would smooth peaks and dips, are left out.", "A reflectance is a flat surface's at normal incidence, and the colour is that of its mirror reflection in daylight. They and ε are means over polarisations. The film is free-standing and has that mean ε, and the sunlight is AM1.5G. The sphere is far smaller than the wavelength, and a value for a range is a mean over photon energy. The dip is the lowest clear local minimum from 390 to 750 nm, and its place is only rough.", "Local fields would change ε most for light polarised perpendicular to its layers.", "The lowest plasmon is taken as the first energy at which ε₁ rises through zero with an ε₂ under 2, or under 5 if that zero is sharp. The strongest peak of energy loss can lie far higher. Over 8 eV ε₁ often grazes zero, so the plasmon can be many eV wide, and another zero could have counted. Its energy hasn't been tested against measurement.", "The remaining notes are on the crystal's structure and ground state.", "A crystal with this formula and space group has been made, but this one began from another, predicted structure, and needn't have the same arrangement of atoms."], "caution": "The crystal's structure or ground state is in some doubt; see the notes after the results.", "values": {"unscreened_plasma_energy_of_free_electrons_eV": 4.2, "least_unscreened_plasma_energy_over_polarisations_eV": 1.65, "polarisation_of_plasmon_and_onset": "across c", "lowest_plasmon_eV": 8.35, "interband_onset_eV": null, "reflectance_percent": {"450 nm": 18, "550 nm": 31, "633 nm": 45, "650 nm": 46}, "permittivity_at_633_nm": {"ε1": -0.49, "ε2": 5.0}, "dip_in_reflectance": {"wavelength_nm": 420, "reflectance_percent": 16}, "interband_ε2": {"0.5 eV": 2.1, "0.75 eV": 7.0, "1 eV": 11, "1.25 eV": 9.6, "1.5 eV": 9.1, "2 eV": 4.5, "3 eV": 2.3, "5 eV": 9.8}, "plasmonic_quality_−ε1/ε2_at_633_nm": 0.1, "colour_CIELAB": {"L*": 64, "a*": 9, "b*": 24, "C*": 25}, "sunlight_absorbed_by_an_opaque_piece_percent": 58, "daylight_through_a_10_nm_film_percent": 67, "width_of_hyperbolic_range_eV": 0.19, "absorption_of_a_small_sphere_in_water_um2_per_um3": {"400 to 700 nm": 23, "700 to 1350 nm": 7.7}, "mean_interband_ε2_from_800_to_2500_nm": 8.4}, "structure": {"cell": {"a": 3.372, "c": 19.456}, "sites": [["Nb", "3a", 0, 0, 0], ["S", "6c", 0, 0, 0.4119]], "relaxed_in": "r²SCAN+rVV10", "starting_structure": "a calculated one from the Alexandria database"}, "ground_state": {"method": "r²SCAN+rVV10", "program": "dft", "energy_above_hull_meV_per_atom": 72, "magnetic_order": "none"}, "notes_on_the_results": {"notes": ["The free electrons' plasma energy is 4.20 eV (5.0 across c and 1.7 along c). The plasmon is given for light polarised across c, where the crystal conducts best. That polarisation's ε₁ first rises through zero at 2.40 eV, but with an ε₂ of 3.5 that is too damped to count as a plasmon. With such a loss a zero counts only if its width is under a fifth of its energy, and this one's width is 1.02 eV. The lowest zero that is sharp, or has little loss, is the plasmon at 8.35 eV.", "Up to 8 eV, the mean ε₂ of the transitions between bands has local peaks of 11 at 1.0 eV and 11 at 6.1 eV. For light polarised across c, the ε₂ of the transitions between bands is already over 1 at 0.3 eV, the lowest energy that is looked at, so no onset is given. A clear window, in which it stays under 1 just above the plasmon, is looked for only where the plasmon lies under 5 eV.", "At 633 nm, by axis, ε is −4.4 + 5.6i across c and 7.2 + 3.7i along c. Depending on the polarisation, it reflects 55% across c and 24% along c, a contrast of 31 points.", "Between 0.5 and 5 eV, a small sphere of it in water absorbs with its most prominent peak at 2.16 eV, where its cross-section for each volume is 36 μm² per μm³ and ε is −2.1 + 4.2i for the polarisation that absorbs most. The sphere's plasmon needs ε₁ near −3.5 and a small ε₂.", "From 0.60 eV to 0.79 eV the crystal is hyperbolic: ε₁ is negative for one polarisation and positive for another, and in both larger in size than ε₂. The loss matters least at 0.66 eV, where ε is −35 + 15i across c and 3.3 + 1.4i along c. Its lower end is set by the positive ε₁, and just beyond it ε is 1.7 + 1.7i along c. Its upper end is set by the negative ε₁, and just beyond it ε is −17 + 18i across c.", "The remaining notes are on the crystal's structure and ground state.", "The crystal lies 72 meV per atom above another structure of this formula, one from the Materials Project in space group P6_3/mmc."]}, "run_times": {"this_property": ["r²SCAN+rVV10 single point with independent-particle optics (3 atoms, 1,323 k-points, 38 bands, k·p interpolation between the k-points): 21 s on 4 vCPUs (Intel Xeon)."]}}